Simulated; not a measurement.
{"series": "added F (1/3 for each (1×1) cell), on bare close-packed faces of the class: metal", "what_changes": "the material, and with it the slab's cell and thickness", "about": "These values are gathered from the members' own records, and the series may have further members that aren't given here. A pair of members is compared in the methods that have both. The methods disagree on it if two put it in opposite orders, each by more than any stated margin, and it's otherwise too close to tell if one is within that margin. Signs are counted likewise. A percentage is null where the mean size is within the margin. Agreement between methods doesn't show that they're right.", "quantities": [{"quantity": "the mean energy of 1/2 F₂(g) → F(surface), in eV", "methods_and_checks": [{"for": ["bare Ag(111), at 4.6 per nm²", "bare Al(111), at 4.8 per nm²", "bare Au(111), at 4.6 per nm²", "bare Cu(111), at 6.1 per nm²", "bare Ir(111), at 5.2 per nm²", "bare Pd(111), at 5.1 per nm²", "bare Rh(111), at 5.4 per nm²", "bare Ru(0001), at 5.3 per nm²"], "about": "r²SCAN+rVV10, on the lowest structures that a search on learned potentials and DFT's relaxations found. A mean or a change counts from the starting surface. RPBE and rev-vdW-DF2 are single points on the r²SCAN+rVV10 structures and lattice, and of those only rev-vdW-DF2 has dispersion. The cell keeps the untreated lattice, so a modified layer can be strained. Energies have no zero-point, thermal or spin–orbit terms, and none is a barrier. Against measurements, r²SCAN+rVV10 overbound atoms on metals by a mean 12% of their bonds (28% for halogens), where RPBE erred by 5%, and its shifts of levels were off by 38%. Both missed our marks."}, {"for": ["bare Co(0001), at 6.3 per nm²"], "about": "r²SCAN+rVV10, on the lowest structures that a search on learned potentials and DFT's relaxations found. A mean or a change counts from the starting surface. The cell keeps the untreated lattice, so a modified layer can be strained. Energies have no zero-point, thermal or spin–orbit terms, and none is a barrier. Against measurements, r²SCAN+rVV10 overbound atoms on metals by a mean 12% of their bonds (28% for halogens), where RPBE erred by 5%, and its shifts of levels were off by 38%. Both missed our marks."}], "members": [{"member": "bare Ag(111), at 4.6 per nm²", "note": "The added atoms lie on the surface, and break none of its back bonds.", "r²SCAN+rVV10": -2.88, "RPBE": -2.21, "rev-vdW-DF2": -2.52}, {"member": "bare Al(111), at 4.8 per nm²", "note": "Back bonds broken in the cell: 9. Added atoms that lie beneath a neighbour: 3. Atoms other than H, N, O, S and halogens that lie over 1.2 Å from the starting places that they best match: 1 Al (up to 5.1 Å; 1 lifted by over 1.5 Å, and at most 2.9).", "r²SCAN+rVV10": -4.54, "RPBE": -4.06, "rev-vdW-DF2": -4.38}, {"member": "bare Au(111), at 4.6 per nm²", "note": "The added atoms lie on the surface, and break none of its back bonds.", "r²SCAN+rVV10": -1.96, "RPBE": -1.29, "rev-vdW-DF2": -1.67}, {"member": "bare Co(0001), at 6.3 per nm²", "note": "The added atoms lie on the surface, and break none of its back bonds. Its own record lists a doubt.", "r²SCAN+rVV10": -3.73, "RPBE": -2.81, "rev-vdW-DF2": -3.17}, {"member": "bare Cu(111), at 6.1 per nm²", "note": "The added atoms lie on the surface, and break none of its back bonds.", "r²SCAN+rVV10": -3.18, "RPBE": -2.44, "rev-vdW-DF2": -2.8}, {"member": "bare Ir(111), at 5.2 per nm²", "note": "The added atoms lie on the surface, and break none of its back bonds.", "r²SCAN+rVV10": -2.64, "RPBE": -2.12, "rev-vdW-DF2": -2.43}, {"member": "bare Pd(111), at 5.1 per nm²", "note": "The added atoms lie on the surface, and break none of its back bonds. Its own record lists a doubt.", "r²SCAN+rVV10": -2.45, "RPBE": -1.74, "rev-vdW-DF2": -2.12}, {"member": "bare Rh(111), at 5.4 per nm²", "note": "The added atoms lie on the surface, and break none of its back bonds. Its own record lists a doubt.", "r²SCAN+rVV10": -2.81, "RPBE": -2.17, "rev-vdW-DF2": -2.53}, {"member": "bare Ru(0001), at 5.3 per nm²", "note": "The added atoms lie on the surface, and break none of its back bonds.", "r²SCAN+rVV10": -3.35, "RPBE": -2.73, "rev-vdW-DF2": -3.09}], "agreement": {"margin": 0.03, "RPBE against r²SCAN+rVV10": {"on_each_member's_sign": {"agree": 9, "disagree": 0}, "on_each_pair's_order": {"agree": 36, "disagree": 0}, "mean_difference": 0.663, "mean_absolute_difference_as_percent_of_the_mean_size": 21.7, "mean_absolute_difference_in_changes_between_members_as_percent_of_their_mean_size": 16.5}, "rev-vdW-DF2 against r²SCAN+rVV10": {"on_each_member's_sign": {"agree": 9, "disagree": 0}, "on_each_pair's_order": {"agree": 35, "disagree": 0, "too_close_to_tell": 1}, "mean_difference": 0.314, "mean_absolute_difference_as_percent_of_the_mean_size": 10.3, "mean_absolute_difference_in_changes_between_members_as_percent_of_their_mean_size": 14.8}}}, {"quantity": "the change of the work function, in eV", "methods_and_checks": [{"for": ["bare Ag(111), at 4.6 per nm²", "bare Au(111), at 4.6 per nm²", "bare Cu(111), at 6.1 per nm²", "bare Ir(111), at 5.2 per nm²", "bare Pd(111), at 5.1 per nm²", "bare Rh(111), at 5.4 per nm²", "bare Ru(0001), at 5.3 per nm²"], "about": "r²SCAN+rVV10, on the lowest structures that a search on learned potentials and DFT's relaxations found. A mean or a change counts from the starting surface. RPBE and rev-vdW-DF2 are single points on the r²SCAN+rVV10 structures and lattice, and of those only rev-vdW-DF2 has dispersion. The cell keeps the untreated lattice, so a modified layer can be strained. Energies have no zero-point, thermal or spin–orbit terms, and none is a barrier. Against measurements, r²SCAN+rVV10 overbound atoms on metals by a mean 12% of their bonds (28% for halogens), where RPBE erred by 5%, and its shifts of levels were off by 38%. Both missed our marks."}, {"for": ["bare Al(111), at 4.8 per nm²"], "about": "r²SCAN+rVV10, on the lowest structures that a search on learned potentials and DFT's relaxations found. A mean or a change counts from the starting surface. RPBE and rev-vdW-DF2 are single points on the r²SCAN+rVV10 structures and lattice, and of those only rev-vdW-DF2 has dispersion. The cell keeps the untreated lattice, so a modified layer can be strained. Energies have no zero-point, thermal or spin–orbit terms, and none is a barrier. Against measurements, r²SCAN+rVV10 overbound atoms on metals by a mean 12% of their bonds (28% for halogens), where RPBE erred by 5%, and its shifts of levels were off by 38%. Both missed our marks. A rebuilt layer's shift of levels depends on the structure that its search ended in, which all the methods share. In 76 such layers a second search moved it by a mean 22% (0.24 eV) in r²SCAN+rVV10, and by up to 2 eV, with a change of sign. It moved 78 plain overlayers' shifts by a mean 4%, and seven of those by 0.05 to 0.5 eV."}, {"for": ["bare Co(0001), at 6.3 per nm²"], "about": "r²SCAN+rVV10, on the lowest structures that a search on learned potentials and DFT's relaxations found. A mean or a change counts from the starting surface. The cell keeps the untreated lattice, so a modified layer can be strained. Energies have no zero-point, thermal or spin–orbit terms, and none is a barrier. Against measurements, r²SCAN+rVV10 overbound atoms on metals by a mean 12% of their bonds (28% for halogens), where RPBE erred by 5%, and its shifts of levels were off by 38%. Both missed our marks."}], "members": [{"member": "bare Ag(111), at 4.6 per nm²", "r²SCAN+rVV10": 1.45, "RPBE": 1.44, "rev-vdW-DF2": 1.42}, {"member": "bare Al(111), at 4.8 per nm²", "r²SCAN+rVV10": 0.42, "RPBE": 0.45, "rev-vdW-DF2": 0.48}, {"member": "bare Au(111), at 4.6 per nm²", "r²SCAN+rVV10": 1.27, "RPBE": 1.22, "rev-vdW-DF2": 1.2}, {"member": "bare Co(0001), at 6.3 per nm²", "note": "Its own record lists a doubt.", "r²SCAN+rVV10": 0.79, "RPBE": 0.7, "rev-vdW-DF2": 0.72}, {"member": "bare Cu(111), at 6.1 per nm²", "r²SCAN+rVV10": 0.94, "RPBE": 0.93, "rev-vdW-DF2": 0.96}, {"member": "bare Ir(111), at 5.2 per nm²", "r²SCAN+rVV10": 1.49, "RPBE": 1.39, "rev-vdW-DF2": 1.38}, {"member": "bare Pd(111), at 5.1 per nm²", "note": "Its own record lists a doubt.", "r²SCAN+rVV10": 1.32, "RPBE": 1.21, "rev-vdW-DF2": 1.16}, {"member": "bare Rh(111), at 5.4 per nm²", "note": "Its own record lists a doubt.", "r²SCAN+rVV10": 1.07, "RPBE": 0.97, "rev-vdW-DF2": 0.93}, {"member": "bare Ru(0001), at 5.3 per nm²", "r²SCAN+rVV10": 0.75, "RPBE": 0.71, "rev-vdW-DF2": 0.69}], "agreement": {"margin": 0.03, "RPBE against r²SCAN+rVV10": {"on_each_member's_sign": {"agree": 9, "disagree": 0}, "on_each_pair's_order": {"agree": 33, "disagree": 1, "too_close_to_tell": 2}, "mean_difference": -0.0533, "mean_absolute_difference_as_percent_of_the_mean_size": 5.7, "mean_absolute_difference_in_changes_between_members_as_percent_of_their_mean_size": 13.6}, "rev-vdW-DF2 against r²SCAN+rVV10": {"on_each_member's_sign": {"agree": 9, "disagree": 0}, "on_each_pair's_order": {"agree": 32, "disagree": 2, "too_close_to_tell": 2}, "mean_difference": -0.0622, "mean_absolute_difference_as_percent_of_the_mean_size": 7.6, "mean_absolute_difference_in_changes_between_members_as_percent_of_their_mean_size": 19.7}}}]}